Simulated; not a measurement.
{"material": "amorphous In₀.₈Hf₀.₂O₁.₆ on 4H-SiC", "family": "amorphous insulators on GaN and silicon carbide", "design": {"channel": "4H-SiC", "host": "In", "guest": "Hf", "share": 0.2, "nitrogen": 0}, "what": "one periodic stack of amorphous In₀.₈Hf₀.₂O₁.₆ and 4H-SiC(0001), with two interfaces", "formula": "Hf8In32C120H24O76Si120", "method": "Quenched from the melt with the learned potential PET-MAD, and partly relaxed in r²SCAN with the channel's inner planes held. The barriers use this stack's line-up, HSE06 edges for the channel, and dielectric-dependent PBE0 edges for the vibrating glass. The channel is two mirrored halves, whose backs are capped with hydrogen and face each other across a gap.", "check_against_measurements": {"summary": "Barriers for holes were compared with 18 photoemission values from three groups, mostly of simple oxides on GaN. A change of insulator within one group's values was 0.63 eV off, against 1.03 eV for predicting no change, but among the metal oxides alone it was hardly better than predicting no change. Barriers for electrons failed the same check (1.6 eV off, no better than no change), and oxynitrides, the interface's own dipole and the other properties are unchecked.", "properties": {"barrier for holes": {"bar": "missed, with an error in a change of 0.63 eV, where 0.5 was allowed and predicting no change gives 1.03", "least_change_taken_as_resolved": "0.65 eV"}}, "failed": {"barrier for electrons": "an error in a change of 1.63 eV, against a bar of 0.50 and 1.60 for predicting no change"}}, "known_limit": "Against 12 measured cases on GaN and SiC, ten of this method's conduction edges were within about 0.8 eV, as often high as low. MgO's was about 3 eV too low, and that of an oxide of Al and Ti 1.5 eV too high. So a change in the barrier for electrons between insulators was no better than predicting none.", "caveats": ["By our own rule, a cell is partly crystallised if its cations' strongest Bragg peak is over half a perfect crystal's. Glassy ones have 0.15 to 0.4 of it, and some lie between.", "The hybrid's gaps of these glasses can miss those of real films by about 2 eV either way. Silica's is 9.9 eV against a measured 8.9 (Afanas'ev and Stesmans, 2000), and MgO's barriers on GaN are 2.3 eV for holes and 0.1 for electrons, against a measured 1.2 and 2.8 (Supardan and colleagues, 2019)."], "quench_ps": 13.8, "partly_crystallised": false, "strongest_bragg_peak_of_the_cations": 0.481, "barriers_ev": {"electrons": -2.034, "holes": 2.085}, "r2scan_gap_at_one_k_point_ev": 0.545, "largest_force_left_ev_angstrom": 0.127, "structure_from_learned_potential": {"lattice_angstrom": [[9.228, 5.328, 0.0], [-9.228, 5.328, 0.0], [0.0, 0.0, 46.529]], "sites_fractional": [["Si", 0.0023, 0.4991, 0.5906], ["Si", 0.165, 0.83, 0.5885], ["Si", 0.0065, 0.0057, 0.5876], ["Si", 0.1651, 0.3344, 0.5893], ["Si", 0.3376, 0.6714, 0.5887], ["Si", 0.3329, 0.1693, 0.5899], ["Si", 0.5046, 0.5067, 0.5885], ["Si", 0.6707, 0.8384, 0.5882], ["Si", 0.4961, 0.9998, 0.5891], ["Si", 0.6675, 0.3365, 0.5894], ["Si", 0.8374, 0.6733, 0.5889], ["Si", 0.8295, 0.1655, 0.5887], ["C", 0.1671, 0.6645, 0.5755], ["C", 0.3308, 0.0012, 0.5758], ["C", 0.1708, 0.1727, 0.5749], ["C", 0.3341, 0.5015, 0.576], ["C", 0.5028, 0.8369, 0.5751], ["C", 0.5006, 0.336, 0.576], ["C", 0.6696, 0.6708, 0.5749], ["C", 0.8364, 0.003, 0.575], ["C", 0.6639, 0.1677, 0.5756], ["C", 0.8363, 0.5031, 0.5767], ["C", 0.0022, 0.8359, 0.5747], ["C", 0.9986, 0.3328, 0.5759], ["Si", 0.1663, 0.6658, 0.5351], ["Si", 0.3327, 0.0004, 0.5352], ["Si", 0.1677, 0.168, 0.5348], ["Si", 0.3332, 0.4999, 0.5352], ["Si", 0.5004, 0.834, 0.5348], ["Si", 0.4998, 0.3334, 0.5353], ["Si", 0.6672, 0.6673, 0.5347], ["Si", 0.8338, 0.0005, 0.5348], ["Si", 0.6659, 0.1668, 0.5351], ["Si", 0.8341, 0.5005, 0.5355], ["Si", 0.0002, 0.8335, 0.5347], ["Si", 0.9998, 0.3333, 0.5352], ["C", 0.1667, 0.5, 0.5214], ["C", 0.3333, 0.8333, 0.5214], ["C", 0.1667, 1.0, 0.5214], ["C", 0.3333, 0.3333, 0.5214], ["C", 0.5, 0.6667, 0.5214], ["C", 0.5, 0.1667, 0.5214], ["C", 0.6667, 0.5, 0.5214], ["C", 0.8333, 0.8333, 0.5214], ["C", 0.6667, 1.0, 0.5214], ["C", 0.8333, 0.3333, 0.5214], ["C", 0.0, 0.6667, 0.5214], ["C", 0.0, 0.1667, 0.5214], ["Si", 0.1667, 0.5, 0.4807], ["Si", 0.3333, 0.8333, 0.4807], ["Si", 0.1667, 1.0, 0.4807], ["Si", 0.3333, 0.3333, 0.4807], ["Si", 0.5, 0.6667, 0.4807], ["Si", 0.5, 0.1667, 0.4807], ["Si", 0.6667, 0.5, 0.4807], ["Si", 0.8333, 0.8333, 0.4807], ["Si", 0.6667, 1.0, 0.4807], ["Si", 0.8333, 0.3333, 0.4807], ["Si", 0.0, 0.6667, 0.4807], ["Si", 0.0, 0.1667, 0.4807], ["C", 0.1667, 0.6667, 0.4672], ["C", 0.3333, 0.0, 0.4672], ["C", 0.1667, 0.1667, 0.4672], ["C", 0.3333, 0.5, 0.4672], ["C", 0.5, 0.8333, 0.4672], ["C", 0.5, 0.3333, 0.4672], ["C", 0.6667, 0.6667, 0.4672], ["C", 0.8333, 0.0, 0.4672], ["C", 0.6667, 0.1667, 0.4672], ["C", 0.8333, 0.5, 0.4672], ["C", 0.0, 0.8333, 0.4672], ["C", 0.0, 0.3333, 0.4672], ["Si", 0.1667, 0.6667, 0.4266], ["Si", 0.3333, 0.0, 0.4266], ["Si", 0.1667, 0.1667, 0.4266], ["Si", 0.3333, 0.5, 0.4266], ["Si", 0.5, 0.8333, 0.4266], ["Si", 0.5, 0.3333, 0.4266], ["Si", 0.6667, 0.6667, 0.4266], ["Si", 0.8333, 0.0, 0.4266], ["Si", 0.6667, 0.1667, 0.4266], ["Si", 0.8333, 0.5, 0.4266], ["Si", 0.0, 0.8333, 0.4266], ["Si", 0.0, 0.3333, 0.4266], ["C", 1.0, 0.5, 0.4132], ["C", 0.1667, 0.8333, 0.4132], ["C", 0.0, 0.0, 0.4132], ["C", 0.1667, 0.3333, 0.4132], ["C", 0.3333, 0.6667, 0.4132], ["C", 0.3333, 0.1667, 0.4132], ["C", 0.5, 0.5, 0.4132], ["C", 0.6667, 0.8333, 0.4132], ["C", 0.5, 1.0, 0.4132], ["C", 0.6667, 0.3333, 0.4132], ["C", 0.8333, 0.6667, 0.4132], ["C", 0.8333, 0.1667, 0.4132], ["Si", 1.0, 0.5, 0.3725], ["Si", 0.1667, 0.8333, 0.3725], ["Si", 0.0, 0.0, 0.3725], ["Si", 0.1667, 0.3333, 0.3725], ["Si", 0.3333, 0.6667, 0.3725], ["Si", 0.3333, 0.1667, 0.3725], ["Si", 0.5, 0.5, 0.3725], ["Si", 0.6667, 0.8333, 0.3725], ["Si", 0.5, 1.0, 0.3725], ["Si", 0.6667, 0.3333, 0.3725], ["Si", 0.8333, 0.6667, 0.3725], ["Si", 0.8333, 0.1667, 0.3725], ["C", 0.1667, 0.6667, 0.359], ["C", 0.3333, 0.0, 0.359], ["C", 0.1667, 0.1667, 0.359], ["C", 0.3333, 0.5, 0.359], ["C", 0.5, 0.8333, 0.359], ["C", 0.5, 0.3333, 0.359], ["C", 0.6667, 0.6667, 0.359], ["C", 0.8333, 0.0, 0.359], ["C", 0.6667, 0.1667, 0.359], ["C", 0.8333, 0.5, 0.359], ["C", 0.0, 0.8333, 0.359], ["C", 0.0, 0.3333, 0.359], ["H", 0.1667, 0.6667, 0.336], ["H", 0.3333, 0.0, 0.336], ["H", 0.1667, 0.1667, 0.336], ["H", 0.3333, 0.5, 0.336], ["H", 0.5, 0.8333, 0.336], ["H", 0.5, 0.3333, 0.336], ["H", 0.6667, 0.6667, 0.336], ["H", 0.8333, 0.0, 0.336], ["H", 0.6667, 0.1667, 0.336], ["H", 0.8333, 0.5, 0.336], ["H", 0.0, 0.8333, 0.336], ["H", 0.0, 0.3333, 0.336], ["Si", 0.9984, 0.4971, 0.9989], ["Si", 0.169, 0.8343, 0.0002], ["Si", 0.0018, 0.9998, 0.9991], ["Si", 0.1666, 0.3311, 0.9987], ["Si", 0.3335, 0.6614, 0.999], ["Si", 0.3335, 0.1692, 0.9993], ["Si", 0.5016, 0.4995, 0.0009], ["Si", 0.6688, 0.8327, 0.0003], ["Si", 0.4996, 0.0023, 0.9987], ["Si", 0.6677, 0.3337, 0.9996], ["Si", 0.8371, 0.6688, 0.0027], ["Si", 0.8315, 0.164, 0.001], ["C", 0.1667, 0.6639, 0.0125], ["C", 0.3345, 0.0013, 0.0131], ["C", 0.1666, 0.1664, 0.0133], ["C", 0.3336, 0.498, 0.0134], ["C", 0.4993, 0.8334, 0.012], ["C", 0.5021, 0.3338, 0.0136], ["C", 0.6676, 0.6666, 0.0144], ["C", 0.8342, 0.9991, 0.0137], ["C", 0.6652, 0.1658, 0.0134], ["C", 0.8346, 0.4989, 0.0137], ["C", 0.004, 0.8354, 0.0141], ["C", 0.9997, 0.3326, 0.0129], ["Si", 0.1665, 0.6658, 0.0536], ["Si", 0.3336, 0.0004, 0.0537], ["Si", 0.1666, 0.1666, 0.0536], ["Si", 0.3331, 0.4994, 0.0539], ["Si", 0.4997, 0.8336, 0.0534], ["Si", 0.5003, 0.3333, 0.054], ["Si", 0.6666, 0.6667, 0.0545], ["Si", 0.8337, 0.9999, 0.0541], ["Si", 0.6658, 0.1662, 0.054], ["Si", 0.8336, 0.4993, 0.0542], ["Si", 0.0013, 0.8344, 0.0543], ["Si", 0.0002, 0.3335, 0.0537], ["C", 0.1667, 0.5, 0.0675], ["C", 0.3333, 0.8333, 0.0675], ["C", 0.1667, 1.0, 0.0675], ["C", 0.3333, 0.3333, 0.0675], ["C", 0.5, 0.6667, 0.0675], ["C", 0.5, 0.1667, 0.0675], ["C", 0.6667, 0.5, 0.0675], ["C", 0.8333, 0.8333, 0.0675], ["C", 0.6667, 1.0, 0.0675], ["C", 0.8333, 0.3333, 0.0675], ["C", 0.0, 0.6667, 0.0675], ["C", 0.0, 0.1667, 0.0675], ["Si", 0.1667, 0.5, 0.1082], ["Si", 0.3333, 0.8333, 0.1082], ["Si", 0.1667, 1.0, 0.1082], ["Si", 0.3333, 0.3333, 0.1082], ["Si", 0.5, 0.6667, 0.1082], ["Si", 0.5, 0.1667, 0.1082], ["Si", 0.6667, 0.5, 0.1082], ["Si", 0.8333, 0.8333, 0.1082], ["Si", 0.6667, 1.0, 0.1082], ["Si", 0.8333, 0.3333, 0.1082], ["Si", 0.0, 0.6667, 0.1082], ["Si", 0.0, 0.1667, 0.1082], ["C", 0.1667, 0.6667, 0.1218], ["C", 0.3333, 0.0, 0.1218], ["C", 0.1667, 0.1667, 0.1218], ["C", 0.3333, 0.5, 0.1218], ["C", 0.5, 0.8333, 0.1218], ["C", 0.5, 0.3333, 0.1218], ["C", 0.6667, 0.6667, 0.1218], ["C", 0.8333, 0.0, 0.1218], ["C", 0.6667, 0.1667, 0.1218], ["C", 0.8333, 0.5, 0.1218], ["C", 0.0, 0.8333, 0.1218], ["C", 0.0, 0.3333, 0.1218], ["Si", 0.1667, 0.6667, 0.1624], ["Si", 0.3333, 0.0, 0.1624], ["Si", 0.1667, 0.1667, 0.1624], ["Si", 0.3333, 0.5, 0.1624], ["Si", 0.5, 0.8333, 0.1624], ["Si", 0.5, 0.3333, 0.1624], ["Si", 0.6667, 0.6667, 0.1624], ["Si", 0.8333, 0.0, 0.1624], ["Si", 0.6667, 0.1667, 0.1624], ["Si", 0.8333, 0.5, 0.1624], ["Si", 0.0, 0.8333, 0.1624], ["Si", 0.0, 0.3333, 0.1624], ["C", 1.0, 0.5, 0.1758], ["C", 0.1667, 0.8333, 0.1758], ["C", 0.0, 0.0, 0.1758], ["C", 0.1667, 0.3333, 0.1758], ["C", 0.3333, 0.6667, 0.1758], ["C", 0.3333, 0.1667, 0.1758], ["C", 0.5, 0.5, 0.1758], ["C", 0.6667, 0.8333, 0.1758], ["C", 0.5, 1.0, 0.1758], ["C", 0.6667, 0.3333, 0.1758], ["C", 0.8333, 0.6667, 0.1758], ["C", 0.8333, 0.1667, 0.1758], ["Si", 1.0, 0.5, 0.2165], ["Si", 0.1667, 0.8333, 0.2165], ["Si", 0.0, 0.0, 0.2165], ["Si", 0.1667, 0.3333, 0.2165], ["Si", 0.3333, 0.6667, 0.2165], ["Si", 0.3333, 0.1667, 0.2165], ["Si", 0.5, 0.5, 0.2165], ["Si", 0.6667, 0.8333, 0.2165], ["Si", 0.5, 1.0, 0.2165], ["Si", 0.6667, 0.3333, 0.2165], ["Si", 0.8333, 0.6667, 0.2165], ["Si", 0.8333, 0.1667, 0.2165], ["C", 0.1667, 0.6667, 0.23], ["C", 0.3333, 0.0, 0.23], ["C", 0.1667, 0.1667, 0.23], ["C", 0.3333, 0.5, 0.23], ["C", 0.5, 0.8333, 0.23], ["C", 0.5, 0.3333, 0.23], ["C", 0.6667, 0.6667, 0.23], ["C", 0.8333, 0.0, 0.23], ["C", 0.6667, 0.1667, 0.23], ["C", 0.8333, 0.5, 0.23], ["C", 0.0, 0.8333, 0.23], ["C", 0.0, 0.3333, 0.23], ["H", 0.1667, 0.6667, 0.253], ["H", 0.3333, 0.0, 0.253], ["H", 0.1667, 0.1667, 0.253], ["H", 0.3333, 0.5, 0.253], ["H", 0.5, 0.8333, 0.253], ["H", 0.5, 0.3333, 0.253], ["H", 0.6667, 0.6667, 0.253], ["H", 0.8333, 0.0, 0.253], ["H", 0.6667, 0.1667, 0.253], ["H", 0.8333, 0.5, 0.253], ["H", 0.0, 0.8333, 0.253], ["H", 0.0, 0.3333, 0.253], ["In", 0.873, 0.8924, 0.6497], ["In", 0.4803, 0.8542, 0.7704], ["In", 0.3403, 0.4673, 0.8297], ["O", 0.2411, 0.2858, 0.6891], ["In", 0.7632, 0.5296, 0.8766], ["O", 0.5882, 0.9323, 0.6821], ["In", 0.5411, 0.6051, 0.7567], ["In", 0.7224, 0.0097, 0.8232], ["In", 0.8639, 0.733, 0.7085], ["O", 0.8609, 0.9344, 0.8114], ["O", 0.6682, 0.9636, 0.8662], ["O", 0.6824, 0.0782, 0.7853], ["O", 0.8139, 0.16, 0.6236], ["O", 0.373, 0.6538, 0.7435], ["O", 0.1711, 0.7289, 0.9113], ["O", 0.1928, 0.4192, 0.9], ["In", 0.9736, 0.2805, 0.6541], ["O", 0.4456, 0.0503, 0.8501], ["O", 0.2672, 0.0968, 0.7268], ["O", 0.4945, 0.0091, 0.9625], ["O", 0.7577, 0.7124, 0.8607], ["O", 0.683, 0.8492, 0.6234], ["O", 0.3288, 0.1732, 0.6256], ["O", 0.9185, 0.0861, 0.6772], ["In", 0.2726, 0.49, 0.7121], ["O", 0.4208, 0.4278, 0.7311], ["In", 0.0284, 0.2401, 0.8734], ["O", 0.241, 0.8014, 0.6785], ["In", 0.9546, 0.8485, 0.8392], ["O", 0.4982, 0.5113, 0.7979], ["O", 0.4266, 0.628, 0.8587], ["O", 0.0718, 0.4473, 0.689], ["O", 0.5092, 0.5104, 0.9655], ["In", 0.7074, 0.5247, 0.6518], ["In", 0.9173, 0.6214, 0.7761], ["O", 0.1736, 0.8308, 0.9649], ["In", 0.655, 0.1629, 0.8698], ["O", 0.461, 0.1888, 0.7805], ["In", 0.5322, 0.7437, 0.6553], ["O", 0.6727, 0.331, 0.9643], ["O", 0.1606, 0.3356, 0.6253], ["Hf", 0.3241, 0.8552, 0.8288], ["O", 0.9474, 0.4916, 0.8778], ["Hf", 0.8713, 0.4096, 0.71], ["O", 0.9339, 0.6306, 0.821], ["O", 0.9981, 0.9933, 0.9645], ["O", 0.6453, 0.3275, 0.7245], ["Hf", 0.2861, 0.1119, 0.863], ["O", 0.4806, 0.9942, 0.624], ["O", 0.8486, 0.2302, 0.8445], ["Hf", 0.6829, 0.6648, 0.9401], ["Hf", 0.6009, 0.7633, 0.8819], ["Hf", 0.6546, 0.2144, 0.7618], ["O", 0.4983, 0.8366, 0.8149], ["In", 0.0031, 0.6769, 0.939], ["O", 0.8934, 0.1849, 0.9097], ["In", 0.7592, 0.0176, 0.7125], ["O", 0.9878, 0.494, 0.9625], ["O", 0.0093, 0.4877, 0.6261], ["O", 0.0768, 0.0767, 0.8651], ["O", 0.9739, 0.5559, 0.7401], ["O", 0.6674, 0.2626, 0.9085], ["Hf", 0.4517, 0.2817, 0.7099], ["O", 0.657, 0.849, 0.7505], ["In", 0.3251, 0.4684, 0.9365], ["In", 0.6212, 0.1523, 0.6503], ["O", 0.842, 0.675, 0.9678], ["In", 0.2441, 0.6199, 0.8838], ["O", 0.0408, 0.8644, 0.7726], ["In", 0.0928, 0.0838, 0.7024], ["O", 0.357, 0.1362, 0.9017], ["O", 0.7611, 0.8388, 0.9135], ["O", 0.8529, 0.5624, 0.6858], ["In", 0.8625, 0.0226, 0.9386], ["O", 0.3342, 0.652, 0.9634], ["O", 0.4769, 0.0099, 0.7421], ["O", 0.7666, 0.6645, 0.7511], ["O", 0.2864, 0.8467, 0.7869], ["O", 0.8222, 0.1571, 0.9659], ["O", 0.1843, 0.6599, 0.8434], ["O", 0.8106, 0.213, 0.7327], ["O", 0.0435, 0.9015, 0.6775], ["In", 0.4107, 0.9271, 0.7029], ["O", 0.3386, 0.1824, 0.9649], ["In", 0.1781, 0.626, 0.6532], ["O", 0.9099, 0.9483, 0.7257], ["In", 0.4889, 0.192, 0.9371], ["O", 0.1589, 0.8098, 0.6232], ["O", 0.5239, 0.5721, 0.911], ["In", 0.5603, 0.3569, 0.8115], ["O", 0.1649, 0.3345, 0.9641], ["O", 0.6671, 0.3411, 0.6248], ["O", 0.0276, 0.0195, 0.622], ["O", 0.521, 0.3958, 0.6741], ["O", 0.3507, 0.6844, 0.6236], ["Hf", 0.9707, 0.4699, 0.8381], ["In", 0.3495, 0.8259, 0.939], ["O", 0.1755, 0.9263, 0.838], ["In", 0.2645, 0.0071, 0.7666], ["O", 0.8055, 0.5929, 0.918], ["In", 0.3434, 0.3682, 0.6493], ["O", 0.6881, 0.3662, 0.847], ["O", 0.4325, 0.1076, 0.6787], ["O", 0.3504, 0.5701, 0.6713], ["O", 0.445, 0.7851, 0.9044], ["O", 0.7926, 0.2754, 0.6748], ["O", 0.1215, 0.3911, 0.8369], ["O", 0.5163, 0.5216, 0.6238], ["O", 0.7489, 0.3957, 0.7859], ["In", 0.8414, 0.3155, 0.9363], ["O", 0.7139, 0.7294, 0.6757], ["In", 0.8583, 0.8881, 0.7688], ["In", 0.2419, 0.9757, 0.6521], ["O", 0.3757, 0.2945, 0.8399], ["O", 0.678, 0.8279, 0.9652], ["O", 0.8411, 0.6887, 0.6239]]}, "structure_after_r2scan": {"lattice_angstrom": [[9.228, 5.328, 0.0], [-9.228, 5.328, 0.0], [0.0, 0.0, 46.529]], "sites_fractional": [["Si", 0.0005, 0.4964, 0.5903], ["Si", 0.1632, 0.8271, 0.5884], ["Si", 0.0063, 0.0031, 0.5878], ["Si", 0.1642, 0.3322, 0.5888], ["Si", 0.3362, 0.669, 0.5886], ["Si", 0.3316, 0.1659, 0.5898], ["Si", 0.5025, 0.504, 0.5886], ["Si", 0.6695, 0.8362, 0.5881], ["Si", 0.4943, 0.9969, 0.5889], ["Si", 0.6666, 0.3345, 0.5892], ["Si", 0.8357, 0.6705, 0.5886], ["Si", 0.8278, 0.1634, 0.5884], ["C", 0.1659, 0.6624, 0.5756], ["C", 0.3292, 0.9984, 0.5758], ["C", 0.1698, 0.1703, 0.575], ["C", 0.333, 0.4998, 0.576], ["C", 0.5017, 0.8346, 0.5752], ["C", 0.4995, 0.334, 0.5763], ["C", 0.6679, 0.6683, 0.5751], ["C", 0.836, 0.0012, 0.5753], ["C", 0.6623, 0.1657, 0.5756], ["C", 0.835, 0.5009, 0.5766], ["C", 0.0008, 0.8335, 0.5747], ["C", 0.9974, 0.3306, 0.5758], ["Si", 0.1661, 0.6654, 0.535], ["Si", 0.3323, 0.9999, 0.5351], ["Si", 0.1675, 0.1675, 0.5347], ["Si", 0.3331, 0.4997, 0.535], ["Si", 0.5003, 0.8336, 0.5348], ["Si", 0.4995, 0.3331, 0.5352], ["Si", 0.6668, 0.6669, 0.5347], ["Si", 0.8338, 0.0001, 0.5348], ["Si", 0.6655, 0.1664, 0.535], ["Si", 0.834, 0.5002, 0.5353], ["Si", 0.0, 0.8332, 0.5346], ["Si", 0.9996, 0.3329, 0.535], ["C", 0.1667, 0.5, 0.5214], ["C", 0.3333, 0.8333, 0.5214], ["C", 0.1667, 1.0, 0.5214], ["C", 0.3333, 0.3333, 0.5214], ["C", 0.5, 0.6667, 0.5214], ["C", 0.5, 0.1667, 0.5214], ["C", 0.6667, 0.5, 0.5214], ["C", 0.8333, 0.8333, 0.5214], ["C", 0.6667, 1.0, 0.5214], ["C", 0.8333, 0.3333, 0.5214], ["C", 0.0, 0.6667, 0.5214], ["C", 0.0, 0.1667, 0.5214], ["Si", 0.1667, 0.5, 0.4807], ["Si", 0.3333, 0.8333, 0.4807], ["Si", 0.1667, 1.0, 0.4807], ["Si", 0.3333, 0.3333, 0.4807], ["Si", 0.5, 0.6667, 0.4807], ["Si", 0.5, 0.1667, 0.4807], ["Si", 0.6667, 0.5, 0.4807], ["Si", 0.8333, 0.8333, 0.4807], ["Si", 0.6667, 1.0, 0.4807], ["Si", 0.8333, 0.3333, 0.4807], ["Si", 0.0, 0.6667, 0.4807], ["Si", 0.0, 0.1667, 0.4807], ["C", 0.1667, 0.6667, 0.4672], ["C", 0.3333, 0.0, 0.4672], ["C", 0.1667, 0.1667, 0.4672], ["C", 0.3333, 0.5, 0.4672], ["C", 0.5, 0.8333, 0.4672], ["C", 0.5, 0.3333, 0.4672], ["C", 0.6667, 0.6667, 0.4672], ["C", 0.8333, 0.0, 0.4672], ["C", 0.6667, 0.1667, 0.4672], ["C", 0.8333, 0.5, 0.4672], ["C", 0.0, 0.8333, 0.4672], ["C", 0.0, 0.3333, 0.4672], ["Si", 0.1667, 0.6667, 0.4266], ["Si", 0.3333, 0.0, 0.4266], ["Si", 0.1667, 0.1667, 0.4266], ["Si", 0.3333, 0.5, 0.4266], ["Si", 0.5, 0.8333, 0.4266], ["Si", 0.5, 0.3333, 0.4266], ["Si", 0.6667, 0.6667, 0.4266], ["Si", 0.8333, 0.0, 0.4266], ["Si", 0.6667, 0.1667, 0.4266], ["Si", 0.8333, 0.5, 0.4266], ["Si", 0.0, 0.8333, 0.4266], ["Si", 0.0, 0.3333, 0.4266], ["C", 1.0, 0.5, 0.4132], ["C", 0.1667, 0.8333, 0.4132], ["C", 0.0, 0.0, 0.4132], ["C", 0.1667, 0.3333, 0.4132], ["C", 0.3333, 0.6667, 0.4132], ["C", 0.3333, 0.1667, 0.4132], ["C", 0.5, 0.5, 0.4132], ["C", 0.6667, 0.8333, 0.4132], ["C", 0.5, 1.0, 0.4132], ["C", 0.6667, 0.3333, 0.4132], ["C", 0.8333, 0.6667, 0.4132], ["C", 0.8333, 0.1667, 0.4132], ["Si", 1.0, 0.5, 0.3725], ["Si", 0.1667, 0.8333, 0.3725], ["Si", 0.0, 0.0, 0.3725], ["Si", 0.1667, 0.3333, 0.3725], ["Si", 0.3333, 0.6667, 0.3725], ["Si", 0.3333, 0.1667, 0.3725], ["Si", 0.5, 0.5, 0.3725], ["Si", 0.6667, 0.8333, 0.3725], ["Si", 0.5, 1.0, 0.3725], ["Si", 0.6667, 0.3333, 0.3725], ["Si", 0.8333, 0.6667, 0.3725], ["Si", 0.8333, 0.1667, 0.3725], ["C", 0.1667, 0.6667, 0.359], ["C", 0.3333, 0.0, 0.359], ["C", 0.1667, 0.1667, 0.359], ["C", 0.3333, 0.5, 0.359], ["C", 0.5, 0.8333, 0.359], ["C", 0.5, 0.3333, 0.359], ["C", 0.6667, 0.6667, 0.359], ["C", 0.8333, 0.0, 0.359], ["C", 0.6667, 0.1667, 0.359], ["C", 0.8333, 0.5, 0.359], ["C", 0.0, 0.8333, 0.359], ["C", 0.0, 0.3333, 0.359], ["H", 0.1667, 0.6667, 0.336], ["H", 0.3333, 0.0, 0.336], ["H", 0.1667, 0.1667, 0.336], ["H", 0.3333, 0.5, 0.336], ["H", 0.5, 0.8333, 0.336], ["H", 0.5, 0.3333, 0.336], ["H", 0.6667, 0.6667, 0.336], ["H", 0.8333, 0.0, 0.336], ["H", 0.6667, 0.1667, 0.336], ["H", 0.8333, 0.5, 0.336], ["H", 0.0, 0.8333, 0.336], ["H", 0.0, 0.3333, 0.336], ["Si", 0.9974, 0.497, 0.9992], ["Si", 0.1688, 0.8345, 0.0003], ["Si", 0.0007, 0.9998, 0.999], ["Si", 0.1651, 0.331, 0.9991], ["Si", 0.3325, 0.6622, 0.9991], ["Si", 0.3319, 0.1697, 0.9995], ["Si", 0.5006, 0.4995, 0.0015], ["Si", 0.6677, 0.8325, 0.0005], ["Si", 0.4989, 0.0012, 0.999], ["Si", 0.6667, 0.3331, 0.0001], ["Si", 0.8364, 0.6689, 0.003], ["Si", 0.831, 0.164, 0.0012], ["C", 0.166, 0.6642, 0.0125], ["C", 0.3341, 0.0018, 0.013], ["C", 0.1653, 0.1661, 0.0134], ["C", 0.3326, 0.4983, 0.0135], ["C", 0.4987, 0.833, 0.0121], ["C", 0.5011, 0.3335, 0.0137], ["C", 0.6671, 0.6666, 0.0145], ["C", 0.8334, 0.9989, 0.0137], ["C", 0.6647, 0.1655, 0.0135], ["C", 0.8336, 0.4989, 0.0137], ["C", 0.0037, 0.8356, 0.0141], ["C", 0.9986, 0.3324, 0.013], ["Si", 0.1663, 0.6657, 0.0536], ["Si", 0.3335, 0.0005, 0.0537], ["Si", 0.1662, 0.1664, 0.0537], ["Si", 0.3328, 0.4994, 0.054], ["Si", 0.4995, 0.8335, 0.0535], ["Si", 0.5002, 0.3332, 0.0541], ["Si", 0.6665, 0.6666, 0.0546], ["Si", 0.8336, 0.9998, 0.0541], ["Si", 0.6657, 0.1661, 0.0541], ["Si", 0.8334, 0.4992, 0.0542], ["Si", 0.0014, 0.8346, 0.0543], ["Si", 1.0, 0.3334, 0.0538], ["C", 0.1667, 0.5, 0.0675], ["C", 0.3333, 0.8333, 0.0675], ["C", 0.1667, 1.0, 0.0675], ["C", 0.3333, 0.3333, 0.0675], ["C", 0.5, 0.6667, 0.0675], ["C", 0.5, 0.1667, 0.0675], ["C", 0.6667, 0.5, 0.0675], ["C", 0.8333, 0.8333, 0.0675], ["C", 0.6667, 1.0, 0.0675], ["C", 0.8333, 0.3333, 0.0675], ["C", 0.0, 0.6667, 0.0675], ["C", 0.0, 0.1667, 0.0675], ["Si", 0.1667, 0.5, 0.1082], ["Si", 0.3333, 0.8333, 0.1082], ["Si", 0.1667, 1.0, 0.1082], ["Si", 0.3333, 0.3333, 0.1082], ["Si", 0.5, 0.6667, 0.1082], ["Si", 0.5, 0.1667, 0.1082], ["Si", 0.6667, 0.5, 0.1082], ["Si", 0.8333, 0.8333, 0.1082], ["Si", 0.6667, 1.0, 0.1082], ["Si", 0.8333, 0.3333, 0.1082], ["Si", 0.0, 0.6667, 0.1082], ["Si", 0.0, 0.1667, 0.1082], ["C", 0.1667, 0.6667, 0.1218], ["C", 0.3333, 0.0, 0.1218], ["C", 0.1667, 0.1667, 0.1218], ["C", 0.3333, 0.5, 0.1218], ["C", 0.5, 0.8333, 0.1218], ["C", 0.5, 0.3333, 0.1218], ["C", 0.6667, 0.6667, 0.1218], ["C", 0.8333, 0.0, 0.1218], ["C", 0.6667, 0.1667, 0.1218], ["C", 0.8333, 0.5, 0.1218], ["C", 0.0, 0.8333, 0.1218], ["C", 0.0, 0.3333, 0.1218], ["Si", 0.1667, 0.6667, 0.1624], ["Si", 0.3333, 0.0, 0.1624], ["Si", 0.1667, 0.1667, 0.1624], ["Si", 0.3333, 0.5, 0.1624], ["Si", 0.5, 0.8333, 0.1624], ["Si", 0.5, 0.3333, 0.1624], ["Si", 0.6667, 0.6667, 0.1624], ["Si", 0.8333, 0.0, 0.1624], ["Si", 0.6667, 0.1667, 0.1624], ["Si", 0.8333, 0.5, 0.1624], ["Si", 0.0, 0.8333, 0.1624], ["Si", 0.0, 0.3333, 0.1624], ["C", 1.0, 0.5, 0.1758], ["C", 0.1667, 0.8333, 0.1758], ["C", 0.0, 0.0, 0.1758], ["C", 0.1667, 0.3333, 0.1758], ["C", 0.3333, 0.6667, 0.1758], ["C", 0.3333, 0.1667, 0.1758], ["C", 0.5, 0.5, 0.1758], ["C", 0.6667, 0.8333, 0.1758], ["C", 0.5, 1.0, 0.1758], ["C", 0.6667, 0.3333, 0.1758], ["C", 0.8333, 0.6667, 0.1758], ["C", 0.8333, 0.1667, 0.1758], ["Si", 1.0, 0.5, 0.2165], ["Si", 0.1667, 0.8333, 0.2165], ["Si", 0.0, 0.0, 0.2165], ["Si", 0.1667, 0.3333, 0.2165], ["Si", 0.3333, 0.6667, 0.2165], ["Si", 0.3333, 0.1667, 0.2165], ["Si", 0.5, 0.5, 0.2165], ["Si", 0.6667, 0.8333, 0.2165], ["Si", 0.5, 1.0, 0.2165], ["Si", 0.6667, 0.3333, 0.2165], ["Si", 0.8333, 0.6667, 0.2165], ["Si", 0.8333, 0.1667, 0.2165], ["C", 0.1667, 0.6667, 0.23], ["C", 0.3333, 0.0, 0.23], ["C", 0.1667, 0.1667, 0.23], ["C", 0.3333, 0.5, 0.23], ["C", 0.5, 0.8333, 0.23], ["C", 0.5, 0.3333, 0.23], ["C", 0.6667, 0.6667, 0.23], ["C", 0.8333, 0.0, 0.23], ["C", 0.6667, 0.1667, 0.23], ["C", 0.8333, 0.5, 0.23], ["C", 0.0, 0.8333, 0.23], ["C", 0.0, 0.3333, 0.23], ["H", 0.1667, 0.6667, 0.253], ["H", 0.3333, 0.0, 0.253], ["H", 0.1667, 0.1667, 0.253], ["H", 0.3333, 0.5, 0.253], ["H", 0.5, 0.8333, 0.253], ["H", 0.5, 0.3333, 0.253], ["H", 0.6667, 0.6667, 0.253], ["H", 0.8333, 0.0, 0.253], ["H", 0.6667, 0.1667, 0.253], ["H", 0.8333, 0.5, 0.253], ["H", 0.0, 0.8333, 0.253], ["H", 0.0, 0.3333, 0.253], ["In", 0.8697, 0.8811, 0.6485], ["In", 0.4528, 0.8177, 0.7717], ["In", 0.3271, 0.4322, 0.8337], ["O", 0.232, 0.2688, 0.6896], ["In", 0.7367, 0.4867, 0.8811], ["O", 0.5786, 0.9096, 0.6829], ["In", 0.5253, 0.5681, 0.7604], ["In", 0.7145, 0.984, 0.8233], ["In", 0.8492, 0.7216, 0.7079], ["O", 0.861, 0.9118, 0.813], ["O", 0.6584, 0.9411, 0.8663], ["O", 0.6915, 0.0665, 0.7857], ["O", 0.8092, 0.1585, 0.6233], ["O", 0.3565, 0.6253, 0.7444], ["O", 0.1654, 0.7238, 0.9107], ["O", 0.1833, 0.4128, 0.9023], ["In", 0.9732, 0.2757, 0.6522], ["O", 0.4366, 0.0326, 0.8509], ["O", 0.2604, 0.0801, 0.7266], ["O", 0.4944, 0.0068, 0.9626], ["O", 0.7396, 0.6744, 0.8618], ["O", 0.6806, 0.8456, 0.6236], ["O", 0.328, 0.167, 0.6258], ["O", 0.9277, 0.0806, 0.6743], ["In", 0.2667, 0.4728, 0.7119], ["O", 0.4133, 0.4074, 0.7314], ["In", 0.0197, 0.2328, 0.8767], ["O", 0.2311, 0.7899, 0.6789], ["In", 0.9312, 0.7966, 0.8386], ["O", 0.4715, 0.4625, 0.8], ["O", 0.4153, 0.6078, 0.859], ["O", 0.0616, 0.4346, 0.6877], ["O", 0.5078, 0.5102, 0.966], ["In", 0.6978, 0.5193, 0.6512], ["In", 0.9049, 0.5998, 0.7745], ["O", 0.175, 0.8318, 0.9649], ["In", 0.6477, 0.139, 0.8715], ["O", 0.4509, 0.1589, 0.7817], ["In", 0.5253, 0.7286, 0.6543], ["O", 0.6704, 0.329, 0.9645], ["O", 0.1598, 0.3319, 0.6249], ["Hf", 0.3078, 0.8405, 0.8297], ["O", 0.9389, 0.4733, 0.8786], ["Hf", 0.8666, 0.4006, 0.71], ["O", 0.927, 0.6097, 0.8188], ["O", 0.9956, 0.9934, 0.9643], ["O", 0.6357, 0.3049, 0.7245], ["Hf", 0.2724, 0.0849, 0.8686], ["O", 0.4762, 0.9887, 0.6239], ["O", 0.8398, 0.2084, 0.8457], ["Hf", 0.6818, 0.6598, 0.941], ["Hf", 0.5918, 0.7401, 0.8822], ["Hf", 0.6491, 0.1908, 0.7626], ["O", 0.4835, 0.8309, 0.8164], ["In", 0.0041, 0.6788, 0.9397], ["O", 0.864, 0.1712, 0.9095], ["In", 0.7687, 0.0472, 0.705], ["O", 0.985, 0.4936, 0.9628], ["O", 0.0048, 0.4814, 0.6261], ["O", 0.0908, 0.0878, 0.875], ["O", 0.9742, 0.5357, 0.7403], ["O", 0.6604, 0.2709, 0.9069], ["Hf", 0.446, 0.2648, 0.7096], ["O", 0.6276, 0.788, 0.7668], ["In", 0.3237, 0.471, 0.938], ["In", 0.6156, 0.1501, 0.6491], ["O", 0.8418, 0.6762, 0.968], ["In", 0.2345, 0.6089, 0.8843], ["O", 0.029, 0.8468, 0.7679], ["In", 0.0805, 0.0663, 0.7042], ["O", 0.3515, 0.0707, 0.9058], ["O", 0.7539, 0.8293, 0.9133], ["O", 0.8371, 0.5438, 0.686], ["In", 0.8519, 0.0145, 0.9392], ["O", 0.3332, 0.6553, 0.9634], ["O", 0.4716, 0.9826, 0.7429], ["O", 0.7589, 0.6437, 0.7489], ["O", 0.2637, 0.8229, 0.7875], ["O", 0.8207, 0.1568, 0.966], ["O", 0.1716, 0.6444, 0.8441], ["O", 0.816, 0.2107, 0.7343], ["O", 0.0298, 0.8839, 0.6792], ["In", 0.4043, 0.9106, 0.7029], ["O", 0.3351, 0.1863, 0.965], ["In", 0.1744, 0.6181, 0.6528], ["O", 0.8806, 0.9448, 0.7258], ["In", 0.485, 0.1857, 0.939], ["O", 0.1546, 0.8037, 0.6232], ["O", 0.5232, 0.5546, 0.9111], ["In", 0.5461, 0.3207, 0.814], ["O", 0.1615, 0.3341, 0.9645], ["O", 0.6676, 0.3386, 0.6249], ["O", 0.0296, 0.0133, 0.6223], ["O", 0.5138, 0.3806, 0.674], ["O", 0.3474, 0.6797, 0.6237], ["Hf", 0.9542, 0.4444, 0.8391], ["In", 0.3465, 0.8282, 0.9379], ["O", 0.1558, 0.9086, 0.8416], ["In", 0.2543, 0.9868, 0.7663], ["O", 0.805, 0.5867, 0.9191], ["In", 0.3361, 0.3545, 0.6494], ["O", 0.6924, 0.3483, 0.8467], ["O", 0.4264, 0.0928, 0.6789], ["O", 0.3437, 0.5565, 0.6715], ["O", 0.4381, 0.764, 0.9054], ["O", 0.7797, 0.233, 0.6779], ["O", 0.1108, 0.3729, 0.8389], ["O", 0.5109, 0.5164, 0.6244], ["O", 0.7347, 0.3747, 0.7853], ["In", 0.8348, 0.315, 0.9371], ["O", 0.7064, 0.7145, 0.6744], ["In", 0.8466, 0.8712, 0.769], ["In", 0.2359, 0.9663, 0.6521], ["O", 0.3772, 0.2721, 0.8461], ["O", 0.676, 0.8255, 0.9653], ["O", 0.8387, 0.683, 0.6239]]}, "definitions": "The barrier for holes is the channel's valence edge less the insulator's, and that for electrons is the insulator's conduction edge less the channel's. By our own rule, the glass's valence edge passes over one filled level for every 20 anions, which in oxides usually puts it 0.2 to 0.7 eV under the highest, and with nitrogen can put it further. Its conduction edge passes over up to as many empty levels that are spread over fewer than ten atoms.", "run_times": ["r²SCAN and HSE06 on the channel's crystal (8 atoms): 8 s on 16 vCPUs (Intel Xeon).", "melt, quench and vibrations of the glass with PET-MAD, 6 runs (117 atoms): 931 to 2,139 s each on 4 vCPUs (AMD EPYC, Intel Xeon).", "r²SCAN relaxation of the glass in the DFT code, 6 runs (117 atoms): 132 to 347 s each on 16 vCPUs (AMD EPYC, Intel Xeon).", "levels of the glass in the DFT code, once with HSE06 and twice with dielectric-dependent PBE0, 6 runs (117 atoms): 385 to 1,039 s each on 16 vCPUs (AMD EPYC, Intel Xeon).", "melt and quench of the insulator on the channel with PET-MAD, 10 runs (284 atoms): 746 to 1,629 s each on 16 vCPUs (AMD EPYC, Intel Xeon).", "r²SCAN relaxation of the stack in the DFT code, 10 runs (380 atoms): 308 to 1,079 s each on 16 vCPUs (AMD EPYC, Intel Xeon)."]}